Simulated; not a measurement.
{"step": "Al(N(CH3)2)(Me-amd)* → Al(N(CH3)2)* + Me-amd*", "abbreviations": {"Me-amd": "N,N'-dimethylacetamidinate, C4H9N2"}, "face": "NiAl(110)", "about": "Part of a network of reactions for the thermal atomic layer deposition of NiAl on itself. The slab was cut from the crystal at rev-vdW-DF2's lattice (a = 2.881 Å), and is 6.2 Å thick, with its lowest 50% of atoms held and Al and Ni outermost. In rev-vdW-DF2 it had the lowest surface energy of 8 endings of 5 low-index faces that aren't polar, each in its smallest cell, at chemical potentials midway between those of the film's equilibria with its two neighbouring solids. In rev-vdW-DF2's tests of this slab with Cl, CO and an adatom, a finer k-mesh than the energies' moved an energy of adsorption by up to 0.02 eV (1.2%), a wider cell (where the site was the same) by 0.01 eV (1.1%), and more held layers by 0.04 eV (2.9%), where the percentages are of those energies' mean size.", "method": "Plane-wave PAW DFT in our DFT code. rev-vdW-DF2 made the structures and vibrations, from starts that learned potentials proposed, and r²SCAN+rVV10, optB88-vdW and RPBE are single points on those structures. optB88-vdW is close kin to rev-vdW-DF2, so their agreement shows little, and RPBE has no dispersion, so it binds large fragments too weakly. A star marks what is adsorbed. Each fragment is alone in its cell on a clean face, where a film that grows is crowded and rough. Energies are electronic, with no zero-point energy unless they say so. The slab is Al56Ni56, with its lowest 56 atoms held, in a cell of 1.64 nm² by 25 Å, with a dipole correction. Its k-mesh is 2×2 shifted for structures and 3×3 for energies, which are extrapolated from a Gaussian smearing of 0.2 eV. Each energy had a search for lower electronic states. rev-vdW-DF2's also tested for a magnet, and the other methods have spin only where it found one. Wavenumbers are with the slab held still, so by the reduced mass the stretch of a bond to one of its atoms is too low, by up to about half where that atom is much the lighter. Reactants and products are each at their lowest found, and apart, from runs that aren't among those timed here. Atoms count as bonded within 1.22 times the sum of their covalent radii plus 0.1 Å, and hollows of different stacking aren't told apart.", "search": "The learned potential PET-MAD began 32 scans, and refined the lowest. Another learned potential climbed from 32 copies of the lowest tops. DFT tried 3 of the lowest paths, and a lower one may exist. Moves between sites and conformers are taken to be faster than the step. One calculator jumped between all these structures, which is the likely cause of any warning on its trajectory's energy.", "known_errors": ["Against 15 barriers of small molecules on Ru, Rh, Ir and NiAl, derived from measurements (three are those of functionals that match molecular beams, one of them RPBE), the mean absolute error was 0.41 eV (46% of the mean size) in rev-vdW-DF2, 0.50 (55%) in r²SCAN+rVV10, 0.35 (39%) in optB88-vdW and 0.16 (18%) in RPBE. On average rev-vdW-DF2 put the 7 from the gas 0.56 eV (77%) too low, the 5 splittings on the surface 0.29 eV (31%) too low and the 3 recombinations 0.28 eV (22%) too high. In rev-vdW-DF2, 29 differences between them of over 0.2 eV (0.87 on average) were 58% off, and 86% had the right sign. So rev-vdW-DF2 missed our pass mark (0.2 eV and 25%, with differences under 50% off and 85% right in sign). RPBE met it. Trends between faces are barely tested. No measured case had a halogen, a precursor or a large ligand, or was on Mo or a silicide.", "In all 26 whole reactions that were checked against tabulated enthalpies (of metal halides, carbonyls and RuO₄), all four methods put the way from the gaseous precursor to the film too far uphill, by a mean 1.6 to 1.9 eV a molecule (47% to 57% of the mean size). Their spread doesn't show this error, and how it's shared among the steps is unknown.", "A random 162 steps were searched again on PET-MAD alone, about three times as hard and from another seed. In rev-vdW-DF2 its top was over 0.1 eV lower (about 14% of a typical barrier) in 24, and that much higher in 11. Only 10 of the lower ones were converged saddles that lead to the products, and those were at most 0.5 eV lower.", "As a test of the program alone, VASP made r²SCAN+rVV10 single points on the same structures for 1099 steps of smaller fragments without spin. Its barriers differed from our DFT code's by a mean 0.004 eV (0.6% of their mean size), and by at most 0.03."], "outcome": "The top is a saddle that was converged on DFT's forces, with a negative curvature along its mode. DFT relaxations from its two sides gave the structures before and after it. Those could stop at 0.05 eV/Å, so either may be a shelf and no true minimum. It's the highest point of a path of several stages, not all of which DFT followed.", "top_above_the_reactants_eV": {"rev-vdW-DF2": 1.01, "r²SCAN+rVV10": 0.99, "optB88-vdW": 1.06, "RPBE": 1.28, "range": "0.29 eV, 27% of their mean size (0.07 eV without RPBE)"}, "reaction_energy_eV": {"rev-vdW-DF2": 0.95, "r²SCAN+rVV10": 0.97, "optB88-vdW": 0.98, "RPBE": 0.8, "range": "0.18 eV, 19% of their mean size (0.03 eV without RPBE)", "signs": "agree"}, "rates": {"about": "By transition-state theory, at kT/h over the highest in free energy of the top and the two sides, with no tunnelling, diffusion or count of equivalent paths. Where two fragments meet, a constant is per site, and is to be multiplied by both coverages. The adsorbate's atoms vibrate harmonically on a rigid slab, with imaginary modes and those under 50 cm⁻¹ raised to that, which understates the entropy of what is loosely bound.", "°C": [200, 300, 400], "forward": {"rev-vdW-DF2_zero_point_change_to_the_top_eV": -0.01, "rev-vdW-DF2_prefactor_over_the_top_at_300_°C_per_s": "3.4e+11", "log10_rate_constant_per_s": {"rev-vdW-DF2": [0.9, 2.7, 4.0], "r²SCAN+rVV10": [1.1, 2.9, 4.2], "optB88-vdW": [0.4, 2.4, 3.7], "RPBE": [-1.9, 0.4, 2.1], "range": [3.0, 2.5, 2.1], "range_without_RPBE": [0.7, 0.5, 0.5]}}, "backward": {"rev-vdW-DF2_zero_point_change_to_the_top_eV": 0.0, "rev-vdW-DF2_prefactor_over_the_top_at_300_°C_per_s": "1.6e+11", "log10_rate_constant_per_s": {"rev-vdW-DF2": [10.5, 10.6, 10.7], "r²SCAN+rVV10": [11.0, 11.0, 11.0], "optB88-vdW": [10.4, 10.5, 10.6], "RPBE": [6.1, 7.0, 7.6], "range": [4.9, 4.0, 3.4], "range_without_RPBE": [0.6, 0.5, 0.4]}}}, "in_rev-vdW-DF2": {"apart": {"Al(N(CH3)2)(Me-amd)*": "Al to 2 Al and 2 Ni; N to 1 Al", "Al(N(CH3)2)*": "Al to 2 Al and 2 Ni", "Me-amd*": "N to 1 Al (×2)"}, "along_the_path": {"before": {"eV_against_the_top_on_the_structures_mesh": -0.33, "parting_Al1–N21_Å": 2.0, "bonded": "Al to 2 Al and 2 Ni; N to 1 Al (×2)"}, "top": {"eV_against_the_top_on_the_structures_mesh": 0.0, "parting_Al1–N21_Å": 3.24, "bonded": "Al to 2 Al and 2 Ni; N to 1 Al (×2)"}, "after": {"eV_against_the_top_on_the_structures_mesh": -0.01, "parting_Al1–N21_Å": 3.38, "bonded": "Al to 2 Al and 2 Ni; N to 1 Al; N to 1 Al and 1 Ni"}}, "at_the_top": {"bonds_to_the_slab_Å": {"Al1–Ni(s)": [2.34, 2.37], "Al1–Al(s)": [2.7, 2.81], "N15–Al(s)": [1.96], "N21–Al(s)": [2.07]}, "own_bonds_Å": {"Al1–N6": 1.79, "C2–N6": 1.45, "N6–C7": 1.45, "C11–N15": 1.46, "N15–C16": 1.32, "C16–C17": 1.5, "C16–N21": 1.36, "N21–C22": 1.47}, "bader_charge_e": -0.09, "bader_charges_e": {"Al1": 1.55, "C2": 0.35, "N6": -1.42, "C7": 0.35, "C11": 0.31, "N15": -1.37, "C16": 1.0, "C17": 0.02, "N21": -1.3, "C22": 0.3}, "work_function_eV": {"clean": 4.87, "with_it": 3.83}, "d_band_centre_of_the_bonded_atoms_when_clean_eV": -1.54, "largest_move_of_a_slab_atom_Å": 0.17, "wavenumbers_cm-1": "44 51 63 73 94 103 110 124 130 150 176 193 202 208 219 239 248 249 278 286 317 367 376 437 519 547 604 645 809 946 971 998 1020 1053 1074 1075 1086 1096 1121 1128 1138 1157 1256 1325 1354 1376 1396 1398 1405 1413 1418 1421 1428 1431 1433 1444 1451 1460 1468 1524 2849 2854 2855 2882 2891 2904 2932 2957 2959 2973 2978 2980 3001 3015 3078", "structure_Å": "Al1 0.00 0.00 1.73; C2 0.82 0.82 4.34; H3 1.26 1.62 3.72; H4 0.20 1.30 5.12; H5 1.65 0.30 4.85; N6 0.04 -0.09 3.52; C7 -0.52 -1.20 4.27; H8 -1.22 -0.85 5.06; H9 -1.07 -1.88 3.61; H10 0.27 -1.79 4.78; C11 -4.10 -0.85 2.88; H12 -3.48 -1.06 3.76; H13 -4.14 -1.77 2.27; H14 -5.13 -0.62 3.20; N15 -3.54 0.22 2.05; C16 -3.04 1.30 2.61; C17 -3.21 1.56 4.08; H18 -3.93 0.88 4.54; H19 -3.57 2.59 4.25; H20 -2.25 1.46 4.61; N21 -2.37 2.21 1.85; C22 -1.88 3.39 2.57; H23 -2.70 4.02 2.95; H24 -1.21 3.11 3.40; H25 -1.29 4.02 1.88; Al(s) -1.34 1.84 0.09; Al(s) 1.14 -1.63 -0.10; Ni(s) 1.04 0.98 -0.12; Ni(s) -1.20 -0.74 -0.18; Al(s) -3.65 0.03 0.10"}}, "notes": ["Whatever has over nine atoms other than H is in a wider cell than the rest. Each energy is taken against its own cell's clean slab."], "doubts": ["Some of these results are doubtful; see the notes after them."], "notes_on_the_results": {"doubts": ["On a rigid slab the saddle has no imaginary mode, so its lowest one is left out of the rates."]}, "run_times": ["a search for a fragment's poses with the learned potential PET-MAD (137 atoms): 1,032 s on 16 vCPUs (AMD EPYC).", "a search for a step's saddles with the learned potential PET-MAD (137 atoms): 2,451 s on 16 vCPUs (AMD EPYC).", "rev-vdW-DF2 search for a saddle and its ends in our DFT code, with the learned potential PET-MAD choosing the steps, 2 runs (137 atoms): 1,897 to 3,541 s each on 16 vCPUs (Intel Xeon).", "rev-vdW-DF2 relaxation of a slab in our DFT code (112 atoms): 39 s on 16 vCPUs (AMD EPYC).", "rev-vdW-DF2 single point on a slab in our DFT code, with a search for lower electronic states, 3 runs (112 to 137 atoms): 30 to 649 s each on 16 vCPUs (AMD EPYC, Intel Xeon).", "r²SCAN+rVV10 single point on a slab in our DFT code, with a search for lower electronic states, 2 runs (112 to 137 atoms): 181 to 782 s each on 16 vCPUs (AMD EPYC, Intel Xeon).", "optB88-vdW single point on a slab in our DFT code, with a search for lower electronic states, 2 runs (112 to 137 atoms): 49 to 113 s each on 16 vCPUs (AMD EPYC, Intel Xeon).", "RPBE single point on a slab in our DFT code, with a search for lower electronic states, 2 runs (112 to 137 atoms): 39 to 83 s each on 16 vCPUs (AMD EPYC).", "searches for saddles and their ends with a learned potential, and not DFT (137 atoms): 31 s on one shared H100.", "rev-vdW-DF2 force constants of an adsorbate by finite differences in our DFT code, 5 runs (137 atoms): 871 to 5,849 s each on 16 vCPUs (AMD EPYC, Intel Xeon)."]}